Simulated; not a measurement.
{"formula": "LaRh2Bi3", "space_group": "Pmc2_1", "property": "relaxed structure and formation energy", "method": {"name": "r²SCAN", "program": "dft", "known_error": "On compounds other than oxides and halides in our tests, it missed measured formation enthalpies by 0.06 eV per atom and volumes by 1.6% on average. Its competing phases and elements may have used any of our builds. Put on one zero, their energies agreed within 0.13 meV per atom in nine of ten, but about one magnetic run in fifty ended in another state."}, "notes": ["A learned potential took the relaxation's first steps, and DFT finished it. No distortion of lower symmetry was looked for, except any that an order of spins or orbitals brings, so the crystal may be unstable against one.", "The hull is built from a list of measured and predicted phases of these elements, in the same method. Most of those were relaxed by a learned potential and then loosely by DFT, which in a few left the potential's cell as it was.", "In our tests the cohesive energies of 22 transition metals missed by 0.4 eV per atom on average, and a compound carries its elements' errors in proportion.", "Without spin–orbit coupling, which lowers free atoms of Tl, Pb, Bi and Po, the cohesive energy is too high.", "The states at the Fermi level are averaged over about 0.1 eV.", "A label such as Rh1 counts that element's sites, in the structure's order.", "The formation energy is relative to double hcp La, fcc Rh and rhombohedral Bi.", "Our list of phases has no other structure of this formula, so none was compared."], "values": {"formation_energy_eV_per_atom": -0.464, "energy_above_hull_meV_per_atom": 101, "cohesive_energy_eV_per_atom": 4.07, "band_gap_eV": 0.0, "states_at_fermi_level_per_eV_per_atom": 0.63, "unenhanced_sommerfeld_coefficient_mJ_per_K2_per_mol_of_atoms": 1.48, "density_g_per_cm3": 11.05, "volume_Å3_per_atom": 24.33, "magnetic_order": "none", "formation_energy_with_spin_orbit_eV_per_atom": -0.428, "band_gap_with_spin_orbit_eV": 0.0, "states_at_fermi_level_with_spin_orbit_per_eV_per_atom": 0.57, "dimensions_of_bonding": 3, "is_polar": true, "nearest_neighbours_Å": {"Rh–Bi": 2.76, "La–Rh": 2.78}, "neighbours": {"La": "5 Rh (1 at 2.78, 2 at 3.22 and 2 at 3.43 Å), 8 Bi at 3.30 to 3.61 Å and 2 La at 3.91 Å", "Rh1": "1 La at 2.78 Å and 6 Bi at 2.81 to 3.02 Å", "Rh2": "5 Bi (1 at 2.76, 2 at 2.85 and 2 at 2.87 Å) and 4 La (2 at 3.22 and 2 at 3.43 Å)", "Bi1": "4 Rh (2 at 2.87, 1 at 2.88 and 1 at 2.94 Å), 6 Bi (2 at 3.43, 2 at 3.52 and 2 at 3.54 Å) and 2 La at 3.60 and 3.61 Å", "Bi2": "4 Rh (2 at 2.81 and 2 at 2.85 Å), 1 Bi at 3.23 Å and 4 La (2 at 3.30 and 2 at 3.49 Å)", "Bi3": "3 Rh (1 at 2.76 and 2 at 3.02 Å), 5 Bi (1 at 3.23, 2 at 3.43 and 2 at 3.54 Å) and 2 La at 3.54 Å"}, "lowest_mixture_of_other_formulas": [{"formula": "RhBi", "space_group": "P6_3/mmc", "share_of_atoms": 0.667, "formation_energy_eV_per_atom": -0.192, "structure_is_from": "the Materials Project"}, {"formula": "LaBi", "space_group": "Fm-3m", "share_of_atoms": 0.333, "formation_energy_eV_per_atom": -1.312, "structure_is_from": "the Materials Project"}], "energy_above_that_mixture_meV_per_atom": 101}, "structure": {"cell": {"a": 4.646, "b": 8.437, "c": 7.447}, "sites": [["La", "2a", 0, 0.0713, 0], ["Rh", "2a", 0, 0.3296, 0.2322], ["Rh", "2b", 0.5, 0.158, 0.717], ["Bi", "2a", 0, 0.3418, 0.6268], ["Bi", "2b", 0.5, 0.1641, 0.3339], ["Bi", "2b", 0.5, 0.3874, 0.9821]], "relaxed_in": "r²SCAN", "before_relaxation": {"source": "a calculated one from the Alexandria database", "space_group": "Pmc2_1", "cell": {"a": 4.582, "b": 8.591, "c": 7.497}, "sites": [["La", "2a", 0, 0.0717, 0], ["Rh", "2a", 0, 0.3361, 0.2346], ["Rh", "2b", 0.5, 0.1498, 0.7194], ["Bi", "2a", 0, 0.3412, 0.6276], ["Bi", "2b", 0.5, 0.1683, 0.3343], ["Bi", "2b", 0.5, 0.3919, 0.9755]]}}, "notes_on_the_results": {"notes": ["The values with spin–orbit coupling rest on a further run, with no atom moved. All the others leave it out. In our tests on four compounds of Pb, formation energies lay 0.12 eV per atom below measured enthalpies on average without the coupling, and 0.03 below with it. The coupling's change in the states at the Fermi level is only rough, above all near a band's edge, since its tetrahedra aren't corrected for the bands' curvature.", "No lower state came from starting with parallel or opposed spins."]}, "run_times": {"relaxation_and_ground_state": ["The learned potential PET-MAD, first guess at the structure, which DFT may not use (12 atoms): 15 s on 4 vCPUs (AMD EPYC).", "r²SCAN single point, 6 runs (12 atoms): from 21 s (128 k-points, light settings) to 49 s (120 k-points, spin-polarised, light settings) on 4 vCPUs (AMD EPYC), summing to 3.5 min.", "r²SCAN single point, 6 runs: from 16 s (12 atoms, 320 k-points) to 36 s (24 atoms, 64 k-points, spin-polarised, light settings) on 16 vCPUs (AMD EPYC), summing to 2.6 min.", "r²SCAN relaxation (12 atoms, 144 k-points, 7 steps): 15 s on 16 vCPUs (AMD EPYC).", "r²SCAN single point with band energies (12 atoms, 168 k-points, bands at 160 k-points): 34 s on 16 vCPUs (AMD EPYC).", "r²SCAN single point with density of states (12 atoms, 72 k-points, 576-point k-mesh for the density of states): 17 s on 16 vCPUs (AMD EPYC).", "r²SCAN+SOC single point with density of states (12 atoms, 72 k-points, 576-point k-mesh for the density of states): 63 s on 16 vCPUs (AMD EPYC).", "Together these used 92 vCPU-minutes."]}}